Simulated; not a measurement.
{"guest": "B", "face": "Rh(110)", "about": "B in place of Rh, from the face inwards. That bears on whether it gathers at the face of a growing film of Rh, or is buried in it.", "method": "Plane-wave PAW DFT in VASP 6.6.1, with its usual datasets at 450 eV. rev-vdW-DF2 made the structures, from the proposals of the learned potential PET-MAD. RPBE, BEEF-vdW and r²SCAN+rVV10 are single points on those, with all lengths scaled to each one's own lattice. The face is an ideal one, in a small cell with no other defect, and energies are electronic unless they say otherwise. The slab is Rh48, 9.3 Å thick with its lowest 12 atoms held, in a cell of 0.61 nm² by 22.9 Å. Its k-mesh is 3×3 for structures and 4×4 shifted for energies, which are extrapolated from a Gaussian smearing of 0.2 eV, and have a dipole correction. The slab's runs have no spin, and each state was tested for a magnet from one start in rev-vdW-DF2. Against rev-vdW-DF2's, lengths are +1.2% in RPBE, +1.2% in BEEF-vdW, -0.3% in r²SCAN+rVV10. The guest is counted from BH3 less 3/2 H2, in the gas, and the atom that it replaces from solid Rh.", "search": "One Rh atom was replaced in each of 4 of its planes. At each site, PET-MAD relaxed 32 starts up to 1.5 Å off the site, and DFT the lowest one or two that stayed within 2.4 Å of it and left the other atoms on theirs. Any structure in which whole planes of the film had slid was set aside, even if lower, since these values are for the unfaulted film. The guest may be lower between the atoms, on top of the face, or where a neighbour has filled the site, none of which is sought here, and nor is any barrier.", "known_errors": ["Our check against measurements, mostly quoted ones, had only lone atoms in pure metals, with no halogen and only two on a lattice site. It added the interstitials' zero-point energies. For the deepest H's energy against the enthalpy of solution in the bulk, in 14 cases (H), rev-vdW-DF2 was off by a mean 0.11 eV (24% of their mean size), and by 21% in the changes between them, which met our mark. The first figure is 42% in RPBE, 52% in BEEF-vdW and 23% in r²SCAN+rVV10. For the face's state against the deepest, beside the enthalpy of segregation, in 15 cases (C, S, Si and H), rev-vdW-DF2 was off by a mean 0.29 eV (23% of their mean size), and by 56% in the changes between them, which missed our mark. The first figure is 25% in RPBE, 25% in BEEF-vdW and 30% in r²SCAN+rVV10. Those on a lattice site were off by 0.70 eV (50%) and 0.75 eV (79%), against measurements that we had marked beforehand as weak.", "In random samples, the differences between a case's states and tops moved by a mean 0.01 eV (1% of their mean size) and at most 0.10 eV, in 174 cases, with two more k-points each way in rev-vdW-DF2. Lone atoms' formation energies then moved by a mean 0.01 eV (1% of their mean size) and at most 0.14 eV, in 171 cases. The Bader charges' grid wasn't tested.", "Our DFT code, a second code with its own datasets, differed on the energies between states and tops by a mean 0.02 eV (1% of their mean size) and at most 0.14 eV, in 122 cases, and in r²SCAN+rVV10 by a mean 0.02 eV (1% of their mean size) and at most 0.15 eV, in 122 cases. It didn't repeat the formation energies.", "On lattice sites, a larger slab moved those differences in rev-vdW-DF2 by a mean 0.11 eV (13% of their mean size) and at most 0.53 eV, in 18 cases, and the formation energies by a mean 0.09 eV (5% of their mean size) and at most 0.59 eV, in 20 cases.", "Between the atoms, a larger slab moved those differences in rev-vdW-DF2 by a mean 0.08 eV (4% of their mean size) and at most 0.37 eV, in 9 cases, and the formation energies by a mean 0.05 eV (4% of their mean size) and at most 0.20 eV, in 9 cases.", "With three times the starts, on the same potential, 1 of 119 states and 1 of 15 tops were new or over 0.05 eV lower."], "sites": [{"site_under_the_outermost_atoms_Å": 0.0, "the_guest_lies": "beside or over the vacancy, rather than in it", "formation_energy_eV": {"rev-vdW-DF2": -1.44, "RPBE": -1.2, "BEEF-vdW": -1.21, "r²SCAN+rVV10": -1.48, "range": "0.28 eV, 21% of their mean size", "signs": "agree"}, "energy_over_that_at_5.2_Å_eV": {"rev-vdW-DF2": -1.37, "RPBE": -1.22, "BEEF-vdW": -1.26, "r²SCAN+rVV10": -1.4, "range": "0.18 eV, 14% of their mean size", "signs": "agree"}, "in_rev-vdW-DF2": {"move_off_the_site_Å": 1.03, "height_over_the_clean_face's_outermost_atoms_Å": -0.68, "nearest_neighbours_Å": {"Rh": [2.05, 2.06, 2.08, 2.1]}, "bader_charge_e": 0.24, "largest_move_of_a_film_atom_Å": 0.07, "it_and_its_neighbours_Å": "B 0.00 0.00 -0.68; Rh -1.63 -1.15 -1.17; Rh 1.99 0.14 -1.18; Rh -0.27 0.77 -2.59; Rh 0.66 -1.86 0.05"}}, {"site_under_the_outermost_atoms_Å": 1.2, "the_guest_lies": "beside or over the vacancy, rather than in it", "formation_energy_eV": {"rev-vdW-DF2": -0.98, "RPBE": -0.8, "BEEF-vdW": -0.73, "r²SCAN+rVV10": -1.09, "range": "0.36 eV, 40% of their mean size", "signs": "agree"}, "energy_over_that_at_5.2_Å_eV": {"rev-vdW-DF2": -0.9, "RPBE": -0.82, "BEEF-vdW": -0.78, "r²SCAN+rVV10": -1.01, "range": "0.23 eV, 26% of their mean size", "signs": "agree"}, "in_rev-vdW-DF2": {"move_off_the_site_Å": 1.17, "height_over_the_clean_face's_outermost_atoms_Å": -0.04, "nearest_neighbours_Å": {"Rh": [2.09, 2.09, 2.1, 2.1]}, "bader_charge_e": 0.26, "largest_move_of_a_film_atom_Å": 0.26, "it_and_its_neighbours_Å": "B 0.00 0.00 -0.04; Rh 1.14 1.75 -0.03; Rh -1.13 -1.77 -0.02; Rh -2.00 0.65 -0.03; Rh 1.99 -0.67 -0.03"}}, {"site_under_the_outermost_atoms_Å": 4.0, "the_guest_lies": "beside or over the vacancy, rather than in it", "formation_energy_eV": {"rev-vdW-DF2": -0.08, "RPBE": 0.02, "BEEF-vdW": 0.05, "r²SCAN+rVV10": -0.08, "range": "0.13 eV, of values near zero", "signs": "differ"}, "energy_over_that_at_5.2_Å_eV": {"rev-vdW-DF2": 0.0, "RPBE": 0.0, "BEEF-vdW": 0.0, "r²SCAN+rVV10": 0.0, "range": "0.00 eV, of values near zero", "signs": "too near zero to tell"}, "in_rev-vdW-DF2": {"move_off_the_site_Å": 1.02, "height_over_the_clean_face's_outermost_atoms_Å": -4.67, "nearest_neighbours_Å": {"Rh": [2.08, 2.08, 2.09, 2.09]}, "bader_charge_e": 0.29, "largest_move_of_a_film_atom_Å": 0.07, "it_and_its_neighbours_Å": "B 0.00 0.00 -4.67; Rh -1.62 -1.18 -5.21; Rh 2.00 0.10 -5.21; Rh 0.65 -1.84 -3.92; Rh -0.26 0.73 -6.61"}}, {"site_under_the_outermost_atoms_Å": 5.2, "the_guest_lies": "beside or over the vacancy, rather than in it", "formation_energy_eV": {"rev-vdW-DF2": -0.07, "RPBE": 0.02, "BEEF-vdW": 0.05, "r²SCAN+rVV10": -0.08, "range": "0.13 eV, of values near zero", "signs": "differ"}, "in_rev-vdW-DF2": {"move_off_the_site_Å": 1.03, "height_over_the_clean_face's_outermost_atoms_Å": -4.52, "nearest_neighbours_Å": {"Rh": [2.08, 2.08, 2.08, 2.09]}, "bader_charge_e": 0.29, "largest_move_of_a_film_atom_Å": 0.07, "it_and_its_neighbours_Å": "B 0.00 0.00 -4.52; Rh -0.26 0.73 -2.59; Rh -1.62 -1.19 -3.98; Rh 2.00 0.09 -3.98; Rh 0.65 -1.84 -5.27"}}], "run_times": ["rev-vdW-DF2 single points on a crystal at several volumes in VASP (1 atoms): 361 s on 16 vCPUs (AMD EPYC).", "RPBE single points on a crystal at several volumes in VASP (1 atoms): 28 s on 16 vCPUs (Intel Xeon).", "BEEF-vdW single points on a crystal at several volumes in VASP (1 atoms): 242 s on 16 vCPUs (Intel Xeon).", "r²SCAN+rVV10 single points on a crystal at several volumes in VASP (1 atoms): 82 s on 16 vCPUs (AMD EPYC).", "a search with the learned potential PET-MAD, 5 runs (48 atoms): 44 to 74 s each on 16 vCPUs (AMD EPYC, Intel Xeon).", "rev-vdW-DF2 relaxation of a slab in VASP, with the learned potential PET-MAD choosing the steps, 11 runs (48 atoms): 664 to 1,849 s each on 16 vCPUs (AMD EPYC, Intel Xeon).", "rev-vdW-DF2 single point on a slab in VASP, with Bader's charges by critic2, 6 runs (48 atoms): 498 to 909 s each on 16 vCPUs (AMD EPYC, Intel Xeon).", "RPBE, BEEF-vdW and r²SCAN+rVV10 single points on a slab in VASP, 5 runs (48 atoms): 1,880 to 4,702 s each on 16 vCPUs (AMD EPYC, Intel Xeon).", "rev-vdW-DF2 test for spin in VASP, 5 runs (48 atoms): 2,586 to 7,636 s each on 16 vCPUs (AMD EPYC, Intel Xeon).", "rev-vdW-DF2 relaxation of a molecule, and its single points in four functionals, in VASP, 2 runs (2 to 4 atoms): 132 to 462 s each on 16 vCPUs (AMD EPYC)."]}